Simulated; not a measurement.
{"formula": "La5Ga2Te", "space_group": "I4/mcm", "property": "orbital make-up of the electronic states", "method": {"name": "r²SCAN, with Löwdin's projections of the states", "program": "our DFT code", "known_error": "In our tests on 61 crystals, our DFT code and VASP agreed within 0.05 eV on a centre and 1 point on a share nine times in ten, but another choice of orbitals often changes a share by 10 to 60% of itself, and typically moves a centre by 0.1 eV, or by 0.3 for an early metal's d and 0.7 for a metal's p."}, "notes": ["Our DFT code projects the states on free atoms' orbitals, made orthogonal by Löwdin's method, and our own script averages over energy, so counts and shares are approximate.", "A shell's centre is the mean energy of the middle 80% of its filled states, over all its element's atoms, and its marks are the means around their 10% and 90% points. Its count includes its share of the bonds, so a formally empty shell has one too.", "Energies are from the Fermi level, and states are counted down to −12 eV, or −17 for La 5d, Ga 4s, Ga 4p, Te 5s and Te 5p. A shell may have gaps between its marks, so its centre is a mean and needn't be a level. Weight in a distant band can pull a mark far out, and the centre too.", "Densities of states are of both spins, and are converged to about 5%, except beside narrow peaks and in dips. Those at the Fermi level are averaged over about 0.1 eV, so beside a steep edge they take in its tail.", "The rest of the states lies in shells that aren't named, such as most elements' outer s, or in no orbital, as between the atoms. Most metals' empty p shells aren't projected on, so their neighbours' counts and shares take in part of that weight.", "The d shell of La is wide enough to take in part of the neighbours' states, so its weight in the filled states and at the Fermi level can be too high.", "The f shell of La is empty in the free atom, so its count is mixed in from other states, and its weight in the filled states and at the Fermi level depends much on the projection.", "These states are calculated without spin–orbit coupling, which would split Te 5p."], "caution": "The crystal's structure or ground state is in some doubt; see the notes after the results.", "values": {"filled_shells": {"La 5d": {"electrons_per_atom": 2.2, "centre_eV": -1.58, "lower_mark_eV": -5.1, "upper_mark_eV": -0.2}, "La 4f": {"electrons_per_atom": 0.1, "centre_eV": -1.04, "lower_mark_eV": -3.8, "upper_mark_eV": -0.1}, "Ga 4s": {"electrons_per_atom": 1.2, "centre_eV": -5.83, "lower_mark_eV": -6.2, "upper_mark_eV": -4.8}, "Ga 4p": {"electrons_per_atom": 2.1, "centre_eV": -1.26, "lower_mark_eV": -2.2, "upper_mark_eV": -0.5}, "Te 5s": {"electrons_per_atom": 1.6, "centre_eV": -12.16, "lower_mark_eV": -12.3, "upper_mark_eV": -12.0}, "Te 5p": {"electrons_per_atom": 4.4, "centre_eV": -4.0, "lower_mark_eV": -4.4, "upper_mark_eV": -3.0}}, "states_at_the_fermi_level_per_eV_per_atom": 0.89, "mean_states_per_eV_per_atom_in_ranges_from_the_fermi_level": {"−1.5 to 0 eV": 0.88, "−0.3 to 0 eV": 0.82, "0 to 0.3 eV": 1.05, "0 to 1.5 eV": 1.34}, "shares_at_the_fermi_level_percent": {"La 5d": 75, "Ga 4p": 8, "La 4f": 8, "Te 5p": 1, "Ga 4s": 1, "the rest": 7}, "states_at_the_fermi_level_per_eV_per_atom_of_its_element": {"La 5d": 1.08, "La 4f": 0.11, "Ga 4s": 0.02, "Ga 4p": 0.28, "Te 5s": 0.012, "Te 5p": 0.078}}, "structure": {"cell": {"a": 8.637, "c": 13.355}, "sites": [["La", "4c", 0, 0, 0], ["La", "16l", 0.151, 0.651, 0.1419], ["Ga", "8h", 0.349, 0.849, 0], ["Te", "4a", 0, 0, 0.25]], "relaxed_in": "r²SCAN", "starting_structure": "a calculated one from the Alexandria database"}, "ground_state": {"method": "r²SCAN", "program": "our DFT code", "energy_above_hull_meV_per_atom": 36, "magnetic_order": "ferromagnetic"}, "notes_on_the_results": {"notes": ["Within 1.5 eV of the Fermi level the density of states, per eV and atom and averaged over about 0.1 eV, is highest (2.56) at the upper end of that range. Within 1.5 eV of the Fermi level it is lowest (0.66) at the lower end of that range.", "The remaining notes are on the crystal's structure and ground state.", "DFT often gives a metal weak moments that the real one lacks, so this one's may not be real."]}, "run_times": {"this_property": ["Our DFT code, r²SCAN single point with density of states (16 atoms, 6×6×6 k-mesh, 10×10×10 k-mesh for the density of states, spin-polarised): 95 s on 16 vCPUs (AMD EPYC)."]}}